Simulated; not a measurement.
{"formula": "Ti2N", "space_group": "P4_2/mnm", "property": "dilute substitutional solute", "of": {"solute": "Al"}, "method": {"name": "r²SCAN supercell, relaxed in a fixed cell and corrected for its strain", "program": "dft", "known_error": "In pure non-magnetic metals, plain r²SCAN missed 22 measured heats of solution by 0.13 eV on average and up to 0.5, 32 changes of volume by 0.6 Å³ and up to 3.8, with transition metals' the worst, and 18 bindings with a vacancy by 0.07 eV and up to 0.2, and all three heats at saturation were 0.3 to 0.7 eV too high; no compound was checked."}, "notes": ["One atom of Al took the place of one of Ti or N in a supercell of 72 atoms that repeats every 9.9 Å, and the atoms were relaxed in the fixed cell. Each of two unlike sites was calculated.", "No site between the atoms was calculated. Each relaxation kept its starting symmetry, so a lower form with less would have been missed. Zero-point motion and the entropy of vibrations are left out."], "structure": {"cell": {"a": 4.935, "c": 3.022}, "sites": [["Ti", "4f", 0.2968, 0.2968, 0], ["N", "2a", 0, 0, 0]], "relaxed_in": "r²SCAN", "starting_structure": "a measured one from the Crystallography Open Database"}, "values": {"replaces": "Ti", "heat_of_solution_from_its_element_eV": 1.56, "chemical_potential_of_the_replaced_atom_for_that_heat_from_its_element_eV": -0.37, "heat_of_solution_at_saturation_eV": 2.34, "change_of_volume_Å3_per_solute_atom": -1.8}, "ground_state": {"method": "r²SCAN", "program": "dft", "energy_above_hull_meV_per_atom": 0, "magnetic_order": "none"}, "notes_on_the_results": {"notes": ["Its heat of solution on Ti is 1.56 eV, counted from fcc Al (space group Fm-3m). That is for the growth of the host that favours the solute most, with a chemical potential, counted from the element at 0 K, of −0.37 eV for Ti, in equilibrium with solid Ti₆N₅ from Alexandria. It would be 3.18 eV on N, in the growth that favours each. So those differences aren't site preferences. In a growth in which the host is poorest in Ti, the Al prefers the site of Ti to that of N by 2.36 eV. In a growth in which the host is poorest in N, the Al prefers the site of Ti to that of N by 1.25 eV. At saturation the heat on Ti is 2.34 eV, with chemical potentials, counted from the elements at 0 K, of −0.78 eV for Al and −0.37 eV for Ti, in equilibrium with solid Ti₆N₅ from Alexandria and solid Ti₂AlN from the Materials Project. That heat depends on how stable solid Ti₆N₅ really is, for which only a predicted structure was used. The higher that is, the less dissolves.", "Relaxing moves the nearest atoms: 3 N by 0.03 Å inwards on average. By the cell's stress and the host's bulk modulus, each atom of Al would shrink the crystal by 1.8 Å³, or 15% of a mean atom's volume. No moment was put on the solute."]}, "run_times": {"this_property": ["Choice of a supercell: 2 s on 16 vCPUs (AMD EPYC).", "r²SCAN single point, 3 runs (6 atoms, 2,400 k-points): 6 to 20 s each on 4 vCPUs (AMD EPYC), summing to 46 s.", "r²SCAN single point, 4 runs (72 atoms): from 40 s (16 k-points, spin-polarised) to 3.7 min (200 k-points) on 16 vCPUs (AMD EPYC), summing to 7.1 min.", "r²SCAN relaxation in a fixed cell, 4 runs (72 atoms, 16 k-points): from 34 s to 52 s (both of those: 5 steps) on 16 vCPUs (AMD EPYC), summing to 2.9 min.", "Together these used 2.7 vCPU-hours.", "Its runs, timed or not, include those on the perfect crystal, but not any shared ones behind its elements' energies and its competing phases."]}}